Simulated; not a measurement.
{"formula": "La2MgNiO6", "space_group": "C2/m", "property": "orbital make-up of the electronic states", "method": {"name": "r²SCAN+U (U = 2.4 eV on Ni), with Löwdin's projections of the states", "program": "our DFT code", "known_error": "In our tests on eleven compounds of Cr to Ni, VASP's U, which acts on other orbitals than our DFT code's, gave the d states 1 to 9 points more of the valence edge, in one made the lowest empty state another band's, and moved the d states' centre up by up to 0.4 eV and the anion's p down by up to 0.6 in the five where those were compared, while another choice of orbitals often changes a share by 10 to 60% of itself."}, "notes": ["Our DFT code projects the states on free atoms' orbitals, made orthogonal by Löwdin's method, and our own script averages over energy, so counts and shares are approximate.", "A shell's centre is the mean energy of the middle 80% of its filled states, over all its element's atoms, and its marks are the means around their 10% and 90% points. Its count includes its share of the bonds, so a formally empty shell has one too.", "What a shell has below the lowest energy that is counted, as in the 2s bands of N, O and F, is left out, so its count can be short.", "Energies are from the valence-band top, and states are counted down to −12 eV. A shell may have gaps between its marks, so its centre is a mean and needn't be a level. Weight in a distant band can pull a mark far out, and the centre too.", "The U lowers the filled states of the shell that it acts on and raises the empty ones, so these figures depend on its size.", "The shares of the highest filled and the lowest empty state are means over any states that are degenerate with them. Those within 0.3 eV can differ, since a flatter band nearby can outweigh that state.", "The rest of the states lies in shells that aren't named, such as most elements' outer s, or in no orbital, as between the atoms. Most metals' empty p shells aren't projected on, so their neighbours' counts and shares take in part of that weight.", "The d shell of La is wide enough to take in part of the neighbours' states, so its weight in the filled states can be too high.", "The f shell of La is empty in the free atom, so its count is mixed in from other states, and its weight in the filled states depends much on the projection.", "The remaining notes are on the crystal's structure and ground state.", "In a compound of low-spin Fe, Co or Ni without moments, the gap in r²SCAN+U can be too wide as well as too narrow."], "structure": {"cell": {"a": 9.404, "b": 5.417, "c": 5.49, "beta": 125.39}, "sites": [["La", "4i", 0.2491, 0, 0.7461], ["Mg", "2a", 0, 0, 0], ["Ni", "2d", 0, 0.5, 0.5], ["O", "4i", 0.2603, 0, 0.2005], ["O", "8j", 0.032, 0.2585, 0.2935]], "relaxed_in": "r²SCAN+U (U = 2.4 eV on Ni)", "starting_structure": "a calculated one from the Alexandria database"}, "values": {"filled_shells": {"La 5d": {"electrons_per_atom": 1.1, "centre_eV": -2.31, "lower_mark_eV": -4.6, "upper_mark_eV": -0.7}, "La 4f": {"electrons_per_atom": 0.2, "centre_eV": -1.44, "lower_mark_eV": -4.0, "upper_mark_eV": -0.4}, "Ni 3d": {"electrons_per_atom": 7.9, "centre_eV": -3.7, "lower_mark_eV": -4.9, "upper_mark_eV": -0.9}, "O 2p": {"electrons_per_atom": 4.9, "centre_eV": -1.98, "lower_mark_eV": -4.6, "upper_mark_eV": -0.4}}, "shares_within_0.3_eV_of_the_valence_band_top_percent": {"O 2p": 92, "Ni 3d": 3, "La 5d": 2, "La 4f": 1, "the rest": 3}, "shares_within_0.3_eV_of_the_conduction_band_bottom_percent": {"Ni 3d": 50, "O 2p": 39, "La 5d": 1, "La 4f": 1, "the rest": 9}, "shares_of_the_highest_filled_state_percent": {"O 2p": 97, "La 5d": 1, "the rest": 2}, "shares_of_the_lowest_empty_state_percent": {"Ni 3d": 53, "O 2p": 33, "La 4f": 1, "La 5d": 1, "the rest": 11}}, "ground_state": {"method": "r²SCAN+U", "program": "our DFT code", "energy_above_hull_meV_per_atom": 0, "magnetic_order": "none"}, "run_times": {"this_property": ["Our DFT code, r²SCAN+U single point with density of states (10 atoms, 6×6×6 k-mesh, 13×13×13 k-mesh for the density of states): 25 s on 16 vCPUs (AMD EPYC)."]}}